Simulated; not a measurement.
{"formula": "Cs2LiAl3F12", "space_group": "R-3m", "property": "lattice thermal conductivity", "of": {"temperature_K": 600}, "method": {"name": "the phonons' Boltzmann equation with three-phonon, four-phonon and isotope scattering, and wave-like tunnelling between branches, on forces from r²SCAN", "program": "The DFT code, phono3py 4.13 and FourPhonon 1.3, with our own scripts for the force constants", "known_error": "In our tests near 300 K, some in PBEsol, crystals that were too anharmonic for this method or had imaginary modes came out at 0.3 to 4 times the measured value."}, "notes": ["An element's sites are numbered in the order in which the structure lists them.", "Wavevectors q are in the reciprocal axes of the conventional cell.", "The remaining notes are on the crystal's structure and ground state.", "The gap of a halide in r²SCAN is typically 25 to 35% too narrow, by our tests."], "caution": "Some of these results are doubtful; see the notes after them.", "values": {"conductivity_W_per_m_K": null}, "structure": {"cell": {"a": 6.974, "c": 17.488}, "sites": [["Cs", "6c", 0, 0, 0.373], ["Li", "3a", 0, 0, 0], ["Al", "9d", 0.5, 0, 0.5], ["F", "18h", 0.1255, 0.8745, 0.1821], ["F", "18h", 0.1385, 0.8615, 0.9317]], "relaxed_in": "r²SCAN", "starting_structure": "a measured one from the Crystallography Open Database"}, "ground_state": {"method": "r²SCAN", "program": "dft", "energy_above_hull_meV_per_atom": 0, "magnetic_order": "none"}, "notes_on_the_results": {"notes": ["The conductivity isn't settled, since at 600 K the calculated widths of its phonons are on average 8.8% of their frequencies, and we trust this perturbation theory only up to 8%. Without four-phonon scattering, whose calculated rates are unsure once they are so high, the mean width would be 5.5%. The fitted force constants give no imaginary phonon.", "The solution itself came to 1.33 W/(m K), as a mean over directions. That and the figures below may be far off, and count as no values. In our tests, crystals that were too anharmonic mostly came out at 0.4 to 0.9 times their measured conductivities, but CuI at 4 times. The force constants were fitted to the forces in 78 randomly displaced supercells, with Born charges found by perturbation theory with r²SCAN.", "By direction, the solution came to 1.64 W/(m K) in the plane of a and b, and 0.71 along c.", "The heat capacity is 2.85 MJ/(m³ K). In displacements as large as classical thermal motion's, the cubic forces are 23% of the harmonic ones. The strongest bonds set that figure, which says little of a loosely held atom. Over all the modes, most of which carry little heat, the phonons' widths are on average 8.8% of their frequencies, and would be 5.5% without four-phonon scattering. Four-phonon collisions make 28% of the scattering of those that carry the heat.", "Half of the heat is carried by phonons below 172 cm⁻¹, and nine tenths below 562, in a spectrum that reaches 790. Half is carried by free paths of over 0.90 nm, in modes that hold 7.4% of the heat capacity. Half is carried by phonons that are faster than 2.4 km/s, and half by those that live longer than 0.39 ps. These medians follow whichever modes still carry the heat, so more scattering can raise them. Those figures are of the mean over directions. In the worst one, half of the heat is carried by modes that hold 0.85% of the heat capacity, and the carriers' velocities have a median component that way of 1.5 km/s, and their lifetimes a median of 1.1 ps. In the best, those are 4.1%, 1.9 km/s and 0.36 ps.", "By frequency, in steps of 100 cm⁻¹ from zero, the shares of the heat are 35, 17, 5, 11, 11, 14 and 4%, with 4% above 700. By branch, counted from the lowest at each wavevector, the first 6 carry 5, 11, 7, 0, 1 and 1%, and the other 48 together 75%.", "These are the 8 modes with the largest shares of the heat on this mesh of 441 wavevectors, each with its number of equivalent wavevectors, its frequency, speed and lifetime, and their joint share: branch 2 at q = (1/7, 0, 0), ×6, 24 cm⁻¹, 2.4 km/s, 10 ps, 4.0%; branch 3 at q = (0, 0, 1/3), ×2, 28 cm⁻¹, 4.2 km/s, 9.4 ps, 3.1%; branch 2 at q = (0, 1/7, 1/3), ×6, 27 cm⁻¹, 2.3 km/s, 6.2 ps, 1.9%; branch 1 at q = (1/7, 0, 0), ×6, 19 cm⁻¹, 2.4 km/s, 3.8 ps, 1.4%; branch 3 at q = (1/7, 0, 0), ×6, 40 cm⁻¹, 3.4 km/s, 1.6 ps, 1.3%; branch 2 at q = (1/7, 0, 1/3), ×6, 29 cm⁻¹, 2.0 km/s, 5.5 ps, 1.2%; branch 1 at q = (0, 1/7, 1/3), ×6, 25 cm⁻¹, 1.9 km/s, 4.4 ps, 0.9%; branch 1 at q = (1/7, 0, 1/3), ×6, 29 cm⁻¹, 2.4 km/s, 2.8 ps, 0.9%. The modes nearest Γ also stand for the longer waves that the mesh misses, so their shares, and those of the lowest frequencies, depend on the mesh. The four-phonon rates are sampled at random, so the lifetime and share of a mode that is scattered mostly that way can be far off.", "It would be 24% higher without four-phonon scattering, the same with one isotope of each element, and 1% lower by relaxation times, which treat every collision as resisting the flow. Tunnelling between modes gives 50% of it, or 0.67 W/(m K), which is left out of the shares of the heat above. Our own correction for the longest sound waves, which phono3py's mesh samples poorly, gives 3% of the conductivity. In grains of 100 nm, whose walls scatter every phonon, it is 1.31 W/(m K), or 98% as much. That includes 0.67 W/(m K) of tunnelling, which was calculated again with the walls' scattering added to the modes' widths. Of the heat in those grains, tunnelling aside, half is carried below 189 cm⁻¹ and nine tenths below 563, and the lowest three branches carry 20%. With tunnelling, the conductivity within such a grain is 1.62 W/(m K) along a, 1.62 along b and 0.68 along c. Tunnelling isn't calculated again for the mean values without four-phonon scattering and with one isotope of each element, but is held at 0.67 W/(m K).", "By the fitted force constants, the lowest optical mode at Γ is 58 cm⁻¹, moving the atoms mostly perpendicular to c, with 98% of its kinetic energy on Cs; and the lowest mode of the waves that double the cell, at q = (0, 1/2, 1), is 31 cm⁻¹, with 51% of its kinetic energy on F (28% on F2 and 23% on F1) and 43% on Cs. Under 40 cm⁻¹ the fit can be off by tens of cm⁻¹, and can hide a weak instability. A mode can be low because its atoms are heavy, so these shares needn't show which atom is held most loosely.", "At 600 K its phonons are strongly damped. Heat then also shifts their frequencies, which is left out, and can change the value by a third or more.", "A separate calculation of its harmonic spectrum, by frozen waves, found no imaginary mode at its own wavevectors."]}, "run_times": {"this_property": ["Drawing of randomly displaced supercells: 2 s on 4 vCPUs (AMD EPYC).", "r²SCAN single point, 78 runs: from 7 s (54 atoms, 4 k-points) to 1.9 min (90 atoms, 4 k-points) on 4 vCPUs, summing to 31 min.", "r²SCAN single point, 4 runs (90 atoms, 4 k-points): 11 to 36 s each on 16 vCPUs, summing to 78 s.", "r²SCAN DFPT permittivity and Born charges with their ground state (18 atoms, 50 k-points, further k-points of its own for the field's response): 17 s on 4 vCPUs (Intel Xeon 6975P-C).", "phono3py and FourPhonon, phonon Boltzmann transport with three-phonon scattering and randomly sampled four-phonon processes, after a fit of force constants to given forces (18 atoms, 441 three-phonon q-points): 4.2 min on 16 vCPUs (AMD EPYC).", "Together these used 3.5 vCPU-hours."]}}